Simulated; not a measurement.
{"title": "The residual resistivity of W (bcc) with B between the sites, 3.0 for each 100 of all its sites", "composition, at.%": {"W": 97.1, "B": 2.9}, "the perfect crystal": "W (bcc), Im-3m (229)", "series": ["The residual resistivity of W (bcc) with B between the sites", "The residual resistivity of W (bcc) with defects, about 3 for each 100 of all the crystal's sites", "The residual resistivity of conductors with B between the sites, about 3 for each 100 of all the crystal's sites"], "method": "The Kubo–Greenwood formula, summed by our own script on the levels and velocities of plane-wave PAW DFT in VASP 6.6.1, in r²SCAN, PBEsol and LDA, all on structures that PBEsol relaxed at 520 eV on 2×2×2 k-points. Each method has one self-consistent run on each cell, on 8 other inequivalent k-points, at 400 eV, with a Gaussian smearing of 0.1 eV and the PBE PAW datasets B and W. The runs have no spin, and no moments were tried. A periodic cell conducts perfectly by itself, so each one's conductivity, as a mean over directions, was summed with an added scattering rate η of 0.1 to 0.5 eV (a Lorentzian's half width), and fitted to 1/(ρ + aη) + cη. The result is the cells' mean ρ, and the extrapolation is our own. The atoms are at rest, so it leaves out phonons, as well as grain boundaries, surfaces, spin–orbit coupling and localisation beyond the cell.", "structures found by": "Three supercells of different shapes each had 200 W sites. In each, 6 B atoms were put at random, but at least 2.45 Å apart, on images of one place. That place is the lowest that the learned potential PET-MAD found for a lone one, by relaxing it from 3 holes and points between neighbours. Each cell was shaken and relaxed on PET-MAD, and PBEsol then relaxed its atoms and its cell. The disorder is frozen in, and wasn't annealed. We didn't calculate whether the crystal would hold so much, or would hold it in this form, so a real film may instead have other defects, clusters or a second phase.", "our tests": "We compared about 680 of our results with about 3 defects for each 100 sites, in PBEsol, with the dilute limit by another method and program, which they needn't match exactly. In hosts with ample carriers, about 530 defects with no spin gave a median of 0.99 times that limit, with four fifths between 0.78 and 1.22 times, and all between 0.3 and 2.5. Another 70 weak scatterers, whose limit is under 5 µΩ·cm, gave 0.8 to 2.3 times, and 34 that were run with spin 0.2 to 1.9. In semimetals and other hosts with few carriers, 46 gave 0.1 to 3.3 times. That leaves out the cases that we call unresolved and ten whose guests lay in another place, and no larger amount was compared. The functionals share these errors, so their spread is no bound on them.", "lab check": "This method narrowly passed its lab check on crystals. r²SCAN (or PBEsol, for three with moments) was off by a factor of 1.32 on average, where our limit for passing is 1.35, against the measured residual resistivities of 21 crystals with 2 to 26% of vacancies or solutes. It gave 0.6 to 1.3 times the measured value, but 3.5 times for one nitride whose perfect crystal is unstable. It put in the right order all ten pairs that differ only in amount, and whose measured values differ by over 20%. None had interstitials or exchanged atoms, and none was of NiAl, TiN, Ru, Mo, Rh or Ir.", "doubts": ["Spin–orbit coupling, which these values lack, raised the resistivity of a lone defect of their sort by 17% in our other runs."], "results": {"r²SCAN": {"the residual resistivity, in µΩ·cm": 17.7, "the same from each cell alone, µΩ·cm": [18.6, 16.9, 17.8], "the same from η of 0.2 to 0.6 eV, µΩ·cm": 19.4, "the same for the perfect crystal, which should give zero, µΩ·cm": 0.1, "states at the Fermi level, per eV and atom": 0.43, "the perfect crystal's states there": 0.4}, "PBEsol": {"the residual resistivity, in µΩ·cm": 16.8, "the same from each cell alone, µΩ·cm": [16.8, 16.7, 16.7], "the same from η of 0.2 to 0.6 eV, µΩ·cm": 18.3, "the same for the perfect crystal, which should give zero, µΩ·cm": 0.1, "states at the Fermi level, per eV and atom": 0.49, "the perfect crystal's states there": 0.44}, "LDA": {"the residual resistivity, in µΩ·cm": 16.1, "the same from each cell alone, µΩ·cm": [16.2, 16.3, 15.8], "the same from η of 0.2 to 0.6 eV, µΩ·cm": 17.5, "the same for the perfect crystal, which should give zero, µΩ·cm": 0.1, "states at the Fermi level, per eV and atom": 0.5, "the perfect crystal's states there": 0.45}}, "the methods' range, as % of their mean": 9, "the resistivity over the number of defects for each 100 of all the sites, µΩ·cm": {"r²SCAN": 5.9, "PBEsol": 5.6, "LDA": 5.4}, "each element's rough share of the states at the Fermi level within the atoms' spheres, in r²SCAN, %": {"W": 99, "B": 1}, "the relaxed cells, in PBEsol": {"density, g/cm³": 19.3, "the perfect crystal's density, g/cm³": 19.7, "swelling over the perfect crystal with as many sites, % by volume (unsure by 0.5 points or more)": 1.8, "a guest's mean number of host atoms within 1.25 times its distance from the second nearest": {"W": 6.0}, "the largest principal strain of any cell against the perfect crystal, at equal volumes, % (unsure by up to 2 points)": 0.6, "rms move of the atoms from their sites, Å": 0.11, "shortest and typical distance from an atom of the first element to the nearest of the second, Å": {"B–B": [2.84, 5.16], "B–W": [1.97, 1.98], "W–W": [2.49, 2.7]}}, "the first cell": {"vectors, Å": [[-3.159, -6.358, -12.574], [3.161, -12.723, 6.29], [-14.239, -1.591, 4.723]], "atoms, Å": [["B", -11.06, -9.55, 6.3], ["B", -9.46, -14.29, -6.28], ["B", -1.59, -15.91, -0.01], ["B", -11.07, -9.54, 1.62], ["B", -14.25, -15.91, -1.59], ["B", -4.74, -12.75, 4.71], ["W", -9.48, -19.12, -3.14], ["W", -7.85, -17.54, -4.67], ["W", -6.28, -15.86, -6.25], ["W", -6.32, -19.1, -3.16], ["W", -4.74, -17.49, -4.72], ["W", -3.16, -15.92, -6.28], ["W", -1.6, -14.31, -7.84], ["W", -1.62, -17.55, -4.67], ["W", -14.22, -14.3, -4.73], ["W", -12.63, -12.67, -6.27], ["W", -14.25, -17.89, -1.57], ["W", -12.66, -15.91, -3.12], ["W", -11.0, -14.24, -4.69], ["W", -9.47, -12.3, -6.27], ["W", -7.86, -11.04, -7.88], ["W", -6.31, -9.52, -9.43], ["W", -4.75, -7.95, -11.0], ["W", -12.63, -19.14, 0.03], ["W", -11.09, -17.53, -1.56], ["W", -9.49, -15.92, -3.13], ["W", -7.91, -14.28, -4.72], ["W", -6.31, -12.67, -6.27], ["W", -4.75, -11.09, -7.84], ["W", -3.17, -9.52, -9.43], ["W", -7.93, -17.5, -1.58], ["W", -6.34, -15.9, -3.15], ["W", -4.73, -14.29, -4.71], ["W", -3.16, -12.68, -6.27], ["W", -1.62, -11.06, -7.89], ["W", -4.8, -17.53, -1.61], ["W", -3.19, -15.9, -3.14], ["W", -1.57, -14.32, -4.73], ["W", 0.02, -15.93, -3.15], ["W", -15.82, -9.55, -6.27], ["W", -14.23, -7.98, -7.85], ["W", -14.24, -11.11, -4.71], ["W", -12.65, -9.51, -6.27], ["W", -11.07, -7.94, -7.86], ["W", -14.26, -13.93, -1.59], ["W", -12.63, -12.65, -3.16], ["W", -11.09, -11.05, -4.66], ["W", -9.48, -9.44, -6.27], ["W", -7.9, -7.93, -7.86], ["W", -6.34, -6.36, -9.43], ["W", -12.69, -15.92, -0.04], ["W", -11.07, -14.31, -1.59], ["W", -9.47, -12.67, -3.13], ["W", -7.86, -11.05, -4.67], ["W", -6.31, -9.49, -6.28], ["W", -4.74, -7.92, -7.85], ["W", -3.16, -6.38, -9.43], ["W", -11.06, -17.52, 1.57], ["W", -9.52, -15.92, -0.02], ["W", -7.92, -14.31, -1.6], ["W", -6.32, -12.69, -3.14], ["W", -4.74, -11.1, -4.7], ["W", -3.17, -9.5, -6.28], ["W", -15.82, -9.53, -3.13], ["W", -7.94, -17.52, 1.57], ["W", -6.42, -15.91, -0.01], ["W", -4.8, -14.27, -1.61], ["W", -3.17, -12.71, -3.14], ["W", -1.62, -11.08, -4.68], ["W", -3.57, -15.91, -0.01], ["W", -1.59, -14.34, -1.57], ["W", -0.01, -12.72, -3.15], ["W", 0.39, -15.91, -0.01], ["W", -14.22, -7.97, -4.7], ["W", -12.65, -6.37, -6.29], ["W", -14.24, -11.05, -1.56], ["W", -12.65, -9.52, -3.1], ["W", -11.08, -7.94, -4.7], ["W", -9.51, -6.35, -6.3], ["W", -12.66, -12.72, 0.01], ["W", -11.06, -11.12, -1.54], ["W", -9.49, -9.51, -3.1], ["W", -7.9, -7.94, -4.7], ["W", -6.34, -6.35, -6.29], ["W", -4.75, -4.75, -7.84], ["W", -12.62, -15.89, 3.1], ["W", -11.07, -14.39, 1.56], ["W", -9.46, -12.77, -0.03], ["W", -7.91, -11.12, -1.56], ["W", -6.31, -9.52, -3.12], ["W", -4.73, -7.93, -4.71], ["W", -3.13, -6.35, -6.29], ["W", -9.49, -15.92, 3.14], ["W", -7.92, -14.34, 1.56], ["W", -6.34, -12.72, 0.01], ["W", -4.76, -11.12, -1.56], ["W", -3.17, -9.53, -3.13], ["W", -1.56, -7.94, -4.7], ["W", -6.38, -15.97, 3.11], ["W", -4.8, -14.31, 1.6], ["W", -3.2, -12.73, 0.01], ["W", -1.61, -11.16, -1.57], ["W", 0.0, -9.55, -3.13], ["W", -1.58, -14.35, 1.53], ["W", 0.0, -12.75, 0.0], ["W", 1.62, -14.28, 1.6], ["W", -15.77, -6.4, -3.17], ["W", -14.22, -7.94, -1.56], ["W", -12.65, -6.37, -3.14], ["W", -12.62, -9.54, 0.06], ["W", -11.07, -7.93, -1.54], ["W", -9.5, -6.38, -3.14], ["W", -7.96, -4.83, -4.7], ["W", -12.69, -12.78, 3.19], ["W", -11.06, -11.52, 1.61], ["W", -9.51, -9.54, 0.05], ["W", -7.9, -7.96, -1.55], ["W", -6.32, -6.38, -3.15], ["W", -4.72, -4.76, -4.75], ["W", -11.06, -14.32, 4.73], ["W", -9.45, -12.79, 3.18], ["W", -7.92, -11.16, 1.57], ["W", -6.34, -9.54, 0.01], ["W", -4.74, -7.95, -1.56], ["W", -3.15, -6.37, -3.14], ["W", -1.53, -4.8, -4.68], ["W", -9.49, -15.9, 6.3], ["W", -7.9, -14.36, 4.72], ["W", -6.3, -12.75, 3.16], ["W", -4.76, -11.11, 1.56], ["W", -3.18, -9.55, -0.01], ["W", -1.59, -7.96, -1.57], ["W", -4.74, -14.73, 4.7], ["W", -3.18, -12.74, 3.15], ["W", -1.61, -11.16, 1.56], ["W", -0.06, -9.59, -0.02], ["W", -1.59, -14.36, 4.69], ["W", -0.03, -12.74, 3.14], ["W", 1.55, -11.14, 1.57], ["W", -14.16, -4.76, -1.57], ["W", -14.23, -7.94, 1.6], ["W", -12.67, -6.32, -0.01], ["W", -11.07, -4.79, -1.57], ["W", -12.66, -9.54, 3.15], ["W", -11.07, -7.56, 1.62], ["W", -9.45, -6.33, -0.01], ["W", -7.89, -4.86, -1.58], ["W", -6.31, -3.25, -3.2], ["W", -11.07, -11.15, 4.75], ["W", -9.49, -9.55, 3.15], ["W", -7.92, -7.92, 1.59], ["W", -6.31, -6.37, 0.01], ["W", -4.73, -4.79, -1.59], ["W", -3.14, -3.19, -3.16], ["W", -11.08, -14.32, 7.87], ["W", -9.46, -12.75, 6.29], ["W", -7.88, -11.2, 4.67], ["W", -6.35, -9.5, 3.11], ["W", -4.76, -7.92, 1.58], ["W", -3.17, -6.36, -0.01], ["W", -1.59, -4.76, -1.57], ["W", -7.91, -14.34, 7.87], ["W", -6.28, -12.82, 6.26], ["W", -4.68, -10.77, 4.65], ["W", -3.13, -9.48, 3.09], ["W", -1.66, -7.94, 1.56], ["W", -0.05, -6.33, -0.02], ["W", -3.17, -12.75, 6.26], ["W", -1.59, -11.13, 4.72], ["W", -0.06, -9.58, 3.17], ["W", -0.03, -12.75, 6.28], ["W", 1.53, -11.19, 4.69], ["W", -14.23, -4.75, 1.59], ["W", -12.69, -6.31, 3.2], ["W", -11.08, -4.71, 1.6], ["W", -9.51, -3.25, 0.03], ["W", 1.2, -7.96, 1.57], ["W", -11.06, -7.94, 4.77], ["W", -9.46, -6.3, 3.19], ["W", -7.89, -4.76, 1.58], ["W", -6.28, -3.24, 0.02], ["W", -11.09, -11.14, 7.84], ["W", -9.09, -9.54, 6.3], ["W", -7.83, -7.87, 4.72], ["W", -6.31, -6.31, 3.15], ["W", -4.73, -4.77, 1.57], ["W", -3.16, -3.19, -0.01], ["W", -1.6, -1.6, -1.57], ["W", -9.47, -12.8, 9.42], ["W", -7.91, -11.23, 7.94], ["W", -6.31, -9.92, 6.37], ["W", -4.76, -7.86, 4.75], ["W", -3.16, -6.33, 3.15], ["W", -1.6, -4.75, 1.58], ["W", -0.02, -3.18, 0.01], ["W", -1.59, -7.92, 4.73], ["W", -0.05, -6.32, 3.18], ["W", -12.66, -3.19, 3.16], ["W", -12.68, -6.35, 6.31], ["W", -11.08, -4.76, 4.75], ["W", -9.5, -3.17, 3.15], ["W", -7.9, -1.63, 1.57], ["W", -7.93, -4.69, 4.7], ["W", -6.31, -3.16, 3.15], ["W", -4.74, -1.6, 1.56], ["W", -0.02, -0.08, 0.0]]}, "run_times": ["relaxations with the learned potential PET-MAD, and not DFT, 5 runs (55 to 206 atoms): 24 to 210 s each on 4 vCPUs (AMD EPYC, Intel Xeon).", "PBEsol relaxation, in VASP, 4 runs (200 to 206 atoms): 1,546 to 5,585 s each on 32 vCPUs (AMD EPYC).", "r²SCAN single point with optical matrix elements, in VASP, 6 runs (200 to 206 atoms): 1,446 to 3,335 s each on 32 vCPUs (AMD EPYC, Intel Xeon).", "PBEsol single point with optical matrix elements, in VASP, 6 runs (200 to 206 atoms): 1,070 to 2,855 s each on 32 vCPUs (AMD EPYC, Intel Xeon).", "LDA single point with optical matrix elements, in VASP, 6 runs (200 to 206 atoms): 814 to 2,880 s each on 32 vCPUs (AMD EPYC, Intel Xeon)."]}